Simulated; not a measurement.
{"formula": "Sr2ScReO6", "space_group": "P2_1/c", "property": "electric field gradients and quadrupole couplings", "method": {"name": "r²SCAN", "program": "dft", "known_error": "In our tests on 74 crystals, none a known magnet or with a U, 83 quadrupole couplings lay typically 10% from the measured ones, but small ones can be far off, and in four salts with nearly degenerate d orbitals Fe's Mössbauer splittings were mostly 1.6 to 3 times too large."}, "notes": ["The gradients are for atoms at rest. Vzz is the tensor's principal value of largest size. A coupling is the size of eQVzz/h, for the isotope's tabulated quadrupole moment Q (Stone, IAEA, INDC(NDS)-0833, 2021). A site's number counts its element's sites in the structure's order. The gradients are calculated with harder PAW data than usual, which can change the gradients at elements other than Re by about a tenth.", "Spin–orbit coupling is left out, which can move the gradients at and beside Re. In our tests it moved some heavy elements' by next to nothing, and Bi's in Bi₂Se₃ by over half.", "The remaining notes are on the crystal's structure and ground state.", "The magnetic orders were compared without spin–orbit coupling, which is strong on Re, and can change which is lowest.", "r²SCAN can choose the wrong magnetic order, or give one to a crystal that really has none."], "caution": "The crystal's structure or ground state is in some doubt; see the notes after the results.", "values": {"sites": {"Sr": {"Vzz_1e21_V_per_m2": -2.49, "asymmetry": 0.58, "isotope": "87Sr", "quadrupole_coupling_size_MHz": 18.4, "highest_NQR_line_MHz": 2.98}, "Sc": {"Vzz_1e21_V_per_m2": -1.79, "asymmetry": 0.38, "isotope": "45Sc", "quadrupole_coupling_size_MHz": 9.54, "highest_NQR_line_MHz": 2.01}, "Re": {"Vzz_1e21_V_per_m2": -15.3, "asymmetry": 0.07, "Vzz_axis": "towards a neighbouring O", "isotope": "187Re", "quadrupole_coupling_size_MHz": 716, "highest_NQR_line_MHz": 215}, "O1": {"Vzz_1e21_V_per_m2": 3.8, "asymmetry": 0.19, "isotope": "17O", "quadrupole_coupling_size_MHz": 2.35, "highest_NQR_line_MHz": 0.7}, "O2": {"Vzz_1e21_V_per_m2": -2.55, "asymmetry": 0.78, "isotope": "17O", "quadrupole_coupling_size_MHz": 1.58, "highest_NQR_line_MHz": 0.433}, "O3": {"Vzz_1e21_V_per_m2": -3.3, "asymmetry": 0.71, "isotope": "17O", "quadrupole_coupling_size_MHz": 2.04, "highest_NQR_line_MHz": 0.566}}}, "structure": {"cell": {"a": 5.703, "b": 5.668, "c": 9.771, "beta": 125.72}, "sites": [["Sr", "4e", 0.2457, 0.0107, 0.7501], ["Sc", "2a", 0, 0, 0], ["Re", "2d", 0.5, 0, 0.5], ["O", "4e", 0.2113, 0.2326, 0.4706], ["O", "4e", 0.3136, 0.0027, 0.2596], ["O", "4e", 0.2453, 0.7456, 0.4721]], "relaxed_in": "r²SCAN", "starting_structure": "a calculated one from the Open Quantum Materials Database"}, "ground_state": {"method": "r²SCAN", "program": "dft", "energy_above_hull_meV_per_atom": 0, "magnetic_order": "antiferromagnetic"}, "notes_on_the_results": {"notes": ["Among the atoms of Re, Vzz lies along 2 different directions.", "By Löwdin's projections, Re's d orbitals hold 4.79 electrons, and dxy + dx²−y² − (dxz + dyz)/2 − dz² is −0.41, with z along the axis of Vzz. These counts move charge from anions to cations, so they compare only between sites with like neighbours, and to about 0.03 electron. A positive imbalance makes Vzz more positive, but uneven p orbitals, which aren't counted, often outweigh it.", "The gradients are those of the magnetic state, whose order, uneven filling of the orbitals or slight distortion can give a site a gradient or an asymmetry that the structure's symmetry forbids. Where it makes a site's atoms differ, the largest is given. Vzz runs from −2.49 to −2.34 at Sr, from −1.79 to −1.61 at Sc, from −2.55 to −2.28 at O2 and from −3.30 to −2.95 at O3. An NQR line leaves out the hyperfine field of that order, which would split it.", "The remaining notes are on the crystal's structure and ground state.", "In its magnetic order, a distortion shifts atoms by up to 0.01 Å, which is averaged out in the structure that is given.", "The ground state's band edges weren't searched for again with spin–orbit coupling, so its gap with that may be too wide.", "Without a U, the gap in r²SCAN of a compound with moments on an open d shell can be several times too narrow."]}, "run_times": {"this_property": ["r²SCAN single point with electric field gradients (80 atoms, 48 k-points, spin-polarised, 800 eV cutoff): 7.5 min on 32 vCPUs (Intel Xeon).", "r²SCAN single point (80 atoms, 48 k-points, spin-polarised): 3.4 min on 16 vCPUs (AMD EPYC).", "Together these used 4.9 vCPU-hours."]}}